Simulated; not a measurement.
{"formula": "SrCaCuTe3", "space_group": "Cmcm", "property": "optical response and colour of a metal", "method": {"name": "r²SCAN+rVV10", "program": "dft", "known_error": "In our tests on 21 metals, its reflectance near 633 nm missed the measured one by 4 percentage points in the median, but by 19 to 28 in copper, TiN and AuAl₂, and in an earlier test by 38 in VN."}, "notes": ["The spectrum is that of independent particles, without local fields or spin–orbit coupling. The free electrons' damping isn't calculated, but taken as 0.1 eV. The transitions between bands are smeared by 0.1 eV, and their lifetimes, which would smooth peaks and dips, are left out.", "A reflectance is a flat surface's at normal incidence, and the colour is that of its mirror reflection in daylight. They and ε are means over polarisations. The film is free-standing and has that mean ε, and the sunlight is AM1.5G. The sphere is far smaller than the wavelength, and a value for a range is a mean over photon energy. The dip is the lowest clear local minimum from 390 to 750 nm, and its place is only rough.", "The lowest plasmon is taken as the first energy at which ε₁ rises through zero with an ε₂ under 2, or under 5 if that zero is sharp. The strongest peak of energy loss can lie far higher. Over 8 eV ε₁ often grazes zero, so the plasmon can be many eV wide, and another zero could have counted. Its energy hasn't been tested against measurement."], "values": {"unscreened_plasma_energy_of_free_electrons_eV": 2.0, "least_unscreened_plasma_energy_over_polarisations_eV": 1.24, "polarisation_of_plasmon_and_onset": "along a", "lowest_plasmon_eV": 14.17, "interband_onset_eV": null, "reflectance_percent": {"450 nm": 21, "550 nm": 16, "633 nm": 10, "650 nm": 9}, "permittivity_at_633_nm": {"ε1": 3.6, "ε2": 0.67}, "dip_in_reflectance": {"wavelength_nm": 680, "reflectance_percent": 9}, "interband_ε2": {"0.5 eV": 17, "0.75 eV": 17, "1 eV": 10, "1.25 eV": 3.5, "1.5 eV": 1.9, "2 eV": 0.51, "3 eV": 1.0, "5 eV": 7.7}, "colour_CIELAB": {"L*": 46, "a*": -5, "b*": -12, "C*": 13}, "sunlight_absorbed_by_an_opaque_piece_percent": 73, "daylight_through_a_10_nm_film_percent": 89, "width_of_hyperbolic_range_eV": 0.0, "absorption_of_a_small_sphere_in_water_um2_per_um3": {"400 to 700 nm": 2.4, "700 to 1350 nm": 16}, "mean_interband_ε2_from_800_to_2500_nm": 9.4}, "structure": {"cell": {"a": 4.348, "b": 14.057, "c": 11.695}, "sites": [["Sr", "4c", 0, 0.2489, 0.25], ["Ca", "4a", 0, 0, 0], ["Cu", "4c", 0, 0.5351, 0.25], ["Te", "4c", 0, 0.9315, 0.25], ["Te", "8f", 0, 0.3514, 0.5715]], "relaxed_in": "r²SCAN+rVV10", "starting_structure": "a calculated one from the Alexandria database"}, "ground_state": {"method": "r²SCAN+rVV10", "program": "dft", "energy_above_hull_meV_per_atom": 101, "magnetic_order": "none"}, "notes_on_the_results": {"notes": ["The free electrons' plasma energy is 2.00 eV (2.6 along a, 1.9 along b and 1.2 along c). The plasmon is given for light polarised along a, where the crystal conducts best. That polarisation's ε₁ first rises through zero at 1.32 eV, but with an ε₂ of 2.2 that is too damped to count as a plasmon. With such a loss a zero counts only if its width is under a fifth of its energy, and this one's width is 0.36 eV. The lowest zero that is sharp, or has little loss, is the plasmon at 14.17 eV. By axis, the lowest plasmons are: none under 8 eV (a zero at 1.32 eV is too damped) along a, none under 8 eV (a zero at 0.57 eV is too damped) along b and 1.42 eV (a zero at 0.17 eV is too damped) along c.", "Up to 8 eV, the mean ε₂ of the transitions between bands has a local peak of 12 at 4.0 eV. For light polarised along a, the ε₂ of the transitions between bands is already over 1 at 0.3 eV, the lowest energy that is looked at, so no onset is given. But it falls under 1 higher up. Counting only energies below 5 eV, it stays there longest from 1.84 eV, and that stretch ends at 3.03 eV. A clear window, in which it stays under 1 just above the plasmon, is looked for only where the plasmon lies under 5 eV.", "At 633 nm, depending on the polarisation, it reflects 9% along a, 8% along b and 13% along c, a contrast of 4 points by the unrounded values.", "Between 0.5 and 5 eV, a small sphere of it in water absorbs with its most prominent peak at 1.28 eV, where its cross-section for each volume is 32 μm² per μm³ and ε is −3.0 + 2.7i for the polarisation that absorbs most. By 5 eV that cross-section has risen further, to 49. The sphere's plasmon needs ε₁ near −3.5 and a small ε₂.", "From 0.57 eV to 0.89 eV, ε₁ is negative for one polarisation and positive for another, and that is the widest of several such stretches. But to count as hyperbolic it has to be larger in size than ε₂ in both, and no such range is 0.05 eV wide. Within that stretch it comes nearest at 0.73 eV, where ε is −6.1 + 19i along a, 5.2 + 18i along b and 5.4 + 16i along c."]}, "run_times": {"this_property": ["r²SCAN+rVV10 single point with independent-particle optics (12 atoms, 160 k-points, 40-point k-mesh for the optics, 205 bands, k·p interpolation between the k-points): 1.9 min on 16 vCPUs (Intel Xeon)."]}}